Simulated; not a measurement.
{"material": "PtZn on GaN(0001)", "family": "contacts to nitride semiconductors", "design": {"semiconductor": "GaN", "face": "(0001)", "contact": "PtZn"}, "name": "PtZn on GaN(0001)", "semiconductor": "GaN", "semiconductor_face": "(0001)", "contact": "PtZn", "contact_structure": "relaxed from COD 1522602", "contact_space_group": "P4/mmm", "spin": "none, so any magnetic order is left out", "terminating_element": null, "segregated_element": null, "method": "Periodic cells of alternating semiconductor and contact, each with two interfaces and its own orientation of the contact, which takes the strain. The learned potential PET-MAD chose each cell's endings and arrangement. Our DFT code then relaxed all but the semiconductor's middle in r²SCAN (PAW, 480 eV). A barrier joins r²SCAN's Fermi level to the bulk's HSE06 band edges through the electrostatic potential in that middle, with spin–orbit coupling in the valence edge. It is the named face's, and the interface energy is the mean of that face's and the opposite one's. The interface energy is against the bulk semiconductor and the strained contact, whose strain energy is the learned potential's, at the chemical potentials given, which are in the middle of any range that is left free, and against the pure element for any added atoms. That with no reservoir has each cell at the potentials that favour it least, of those that the two crystals allow. A relaxation has settled once its forces are under 0.12 eV/Å and the next step promises under 0.03 eV, or once they are under 0.35 eV/Å and two steps have gained under 0.03 eV.", "check_against_measurements": {"summary": "This method failed its comparison with measurements on such contacts. Against published electron barriers of 13 contacts on GaN and AlN, it was 1.16 eV off (root mean square), though studies of n-type and p-type layers differ by more than that among themselves. Within one study, the difference between two contacts was 1.00 eV off, which is worse than the 0.42 eV of predicting none. AlGaN₂, BN, most compounds and interface energies are unchecked. That comparison came before the search was made to favour stoichiometric faces, and a rerun of most of its cases was still worse than predicting none. The calculated gaps of GaN and AlN are 3.15 and 5.61 eV, against a measured 3.43 (Liu et al., MRS Proceedings) and 6.02 (Physical Review B 82, 075208, 2010). So these values are this method's, and aren't known to be a real contact's.", "properties": {}}, "notes": ["on this polar face the barrier is rough, as the potential's slope in the semiconductor's middle is followed in a straight line to the face", "every interface is clean and at 0 K; the search lets the outer 3 to 4 Å of each crystal mix, which for a reactive metal can take up most or all of the contact, as that may be only 11 Å thick", "the search is short and can miss the lowest arrangement, and the barriers have no image lowering or band bending", "the k-mesh is shifted to leave out the zone's centre, so states at a band's very edge aren't sampled; a negative barrier means that the Fermi level lies in the band, and its size is rough", "VASP supplied the band edges' small steps from the k-mesh to the true extrema, and the spin–orbit shift", "in choosing the cells, any more or less N than a stoichiometric face has was priced at whichever end of the semiconductor's range of chemical potentials favours it least", "the search could add or remove outer atoms, so the element that meets the contact needn't be the one that usually ends this face"], "electron_barrier_eV": 1.55, "hole_barrier_eV": 1.6, "hse06_band_gap_eV": 3.15, "interface_energy_J_per_m2": 1.22, "interface_energy_with_no_reservoir_J_per_m2": 1.3, "values_are": "means over the cells", "cells_without_a_result": 0, "barrier_standard_error_eV": 0.19, "barrier_standard_error_is": "from the 0.27 eV by which such a contact's cells usually scatter", "chemical_potentials_against_the_elements_eV": {"Ga": -0.65, "N": -0.65, "Pt": -0.63, "Zn": -0.63}, "cells": [{"contact_face": "(001)", "contact_strains_percent": [-2.3, -3.3], "area_angstrom2": 61.6, "formula": "Ga63N63Pt32Zn31", "electron_barrier_eV": 1.56, "hole_barrier_eV": 1.59, "interface_energy_J_per_m2": 1.22, "rough_electron_barrier_at_the_opposite_face_eV": 1.66, "k_mesh": [6, 2, 1], "largest_force_eV_per_angstrom": 0.015, "relaxation_settled": true, "thickest_mixed_layer_angstrom": 0.0, "contact_atoms": 63, "contact_atoms_over_3.6_angstrom_from_the_semiconductors": 48, "structure_from_the_learned_potential": {"lattice_angstrom": [[0.0, 5.523, 0.0], [-11.159, -2.761, 0.0], [-0.579, -0.674, 38.135]], "species": ["Pt", "Pt", "Pt", "Pt", "Pt", "Pt", "Pt", "Pt", "Zn", "Zn", "Zn", "Zn", "Zn", "Zn", "Zn", "N", "N", "N", "N", "N", "N", "N", "Ga", "Ga", "Ga", "Ga", "Ga", "Ga", "Ga", "N", "N", "N", "N", "N", "N", "N", "Ga", "Ga", "Ga", "Ga", "Ga", "Ga", "Ga", "N", "N", "N", "N", "N", "N", "N", "Ga", "Ga", "Ga", "Ga", "Ga", "Ga", "Ga", "N", "N", "N", "N", "N", "N", "N", "Ga", "Ga", "Ga", "Ga", "Ga", "Ga", "Ga", "N", "N", "N", "N", "N", "N", "N", "Ga", "Ga", "Ga", "Ga", "Ga", "Ga", "Ga", "N", "N", "N", "N", "N", "N", "N", "Ga", "Ga", "Ga", "Ga", "Ga", "Ga", "Ga", "N", "N", "N", "N", "N", "N", "N", "Ga", "Ga", "Ga", "Ga", "Ga", "Ga", "Ga", "N", "N", "N", "N", "N", "N", "N", "Ga", "Ga", "Ga", "Ga", "Ga", "Ga", "Ga", "N", "N", "N", "N", "N", "N", "N", "Ga", "Ga", "Ga", "Ga", "Ga", "Ga", "Ga", "Pt", "Pt", "Pt", "Pt", "Pt", "Pt", "Pt", "Pt", "Zn", "Zn", "Zn", "Zn", "Zn", "Zn", "Zn", "Zn", "Pt", "Pt", "Pt", "Pt", "Pt", "Pt", "Pt", "Pt", "Zn", "Zn", "Zn", "Zn", "Zn", "Zn", "Zn", "Zn", "Pt", "Pt", "Pt", "Pt", "Pt", "Pt", "Pt", "Pt", "Zn", "Zn", "Zn", "Zn", "Zn", "Zn", "Zn", "Zn"], "cartesian_positions_angstrom": [[-3.19, 1.421, -14.472], [-3.192, 4.133, -14.468], [-5.977, 1.416, -14.453], [-5.979, -1.377, -14.444], [-0.405, 1.415, -14.452], [-0.405, 4.146, -14.444], [-8.774, -1.36, -14.373], [-8.769, 1.402, -14.374], [-4.638, 2.77, -12.674], [-1.741, 2.772, -12.674], [-7.551, 2.79, -12.619], [-9.984, 0.03, -12.615], [-10.645, 2.793, -12.581], [-6.87, 0.033, -12.574], [-3.183, 0.019, -12.471], [-4.77, 2.76, -10.708], [-1.601, 2.76, -10.708], [-11.11, 2.763, -10.682], [-7.934, 2.76, -10.686], [-9.595, -0.001, -10.684], [-6.418, 0.002, -10.676], [-3.184, 0.005, -10.592], [-4.814, -0.926, -10.066], [-1.553, 4.596, -10.068], [-0.016, 1.836, -10.045], [-6.353, 1.837, -10.044], [-8.003, -0.931, -10.044], [-9.526, 1.831, -10.044], [-3.184, 1.866, -10.03], [-4.791, -0.922, -8.106], [-1.581, 4.601, -8.107], [-6.367, 1.841, -8.092], [-0.006, 1.84, -8.093], [-7.98, -0.923, -8.092], [-9.552, 1.838, -8.092], [-3.186, 1.851, -8.085], [-3.186, -0.002, -7.48], [-6.38, -0.001, -7.463], [-11.152, 2.76, -7.463], [-9.569, -0.001, -7.457], [-7.963, 2.76, -7.456], [-4.781, 2.767, -7.453], [-1.591, 2.767, -7.454], [-9.566, -0.001, -5.505], [-6.377, -0.0, -5.508], [-7.969, 2.761, -5.504], [-3.187, -0.002, -5.518], [-4.781, 2.762, -5.502], [0.003, -0.0, -5.508], [-1.593, 2.763, -5.503], [0.001, 1.84, -4.869], [-7.97, -0.92, -4.869], [-9.564, 1.841, -4.869], [-4.78, -0.918, -4.871], [-6.375, 1.84, -4.868], [-1.594, 4.605, -4.871], [-3.187, 1.838, -4.872], [0.0, 1.841, -2.917], [-7.971, -0.92, -2.917], [-9.565, 1.841, -2.917], [-4.783, -0.92, -2.917], [-6.377, 1.841, -2.917], [-1.594, 4.602, -2.917], [-3.188, 1.841, -2.917], [-9.565, 0.0, -2.277], [-6.377, 0.0, -2.277], [-7.971, 2.761, -2.277], [-3.188, 0.0, -2.277], [-4.783, 2.761, -2.277], [0.0, 0.0, -2.277], [-1.594, 2.761, -2.277], [-9.565, 0.0, -0.32], [-6.377, 0.0, -0.32], [-7.971, 2.761, -0.32], [-3.188, 0.0, -0.32], [-4.783, 2.761, -0.32], [0.0, 0.0, -0.32], [-1.594, 2.761, -0.32], [0.0, 1.841, 0.32], [-7.971, -0.92, 0.32], [-9.565, 1.841, 0.32], [-4.783, -0.92, 0.32], [-6.377, 1.841, 0.32], [-1.594, 4.602, 0.32], [-3.188, 1.841, 0.32], [0.0, 1.841, 2.277], [-7.971, -0.92, 2.277], [-9.565, 1.841, 2.277], [-4.783, -0.92, 2.277], [-6.377, 1.841, 2.277], [-1.594, 4.602, 2.277], [-3.188, 1.841, 2.277], [-9.565, 0.0, 2.917], [-6.377, 0.0, 2.917], [-7.971, 2.761, 2.917], [-3.188, 0.0, 2.917], [-4.783, 2.761, 2.917], [0.0, 0.0, 2.917], [-1.594, 2.761, 2.917], [-9.567, -0.002, 4.869], [-6.378, -0.002, 4.869], [-7.972, 2.761, 4.872], [-3.19, -0.001, 4.87], [-4.783, 2.76, 4.871], [-0.002, -0.001, 4.871], [-1.595, 2.76, 4.87], [-0.001, 1.841, 5.51], [-7.972, -0.919, 5.509], [-9.567, 1.838, 5.508], [-4.784, -0.92, 5.51], [-6.377, 1.838, 5.508], [-1.596, 4.601, 5.51], [-3.188, 1.84, 5.51], [-9.569, 1.835, 7.46], [-6.378, 1.835, 7.46], [-4.786, -0.92, 7.463], [-3.189, 1.838, 7.463], [-11.161, -0.92, 7.463], [-1.598, 4.6, 7.463], [-7.974, -0.919, 7.462], [-7.974, 2.761, 8.085], [-4.785, 2.762, 8.092], [-0.003, 0.0, 8.092], [-3.192, -0.001, 8.103], [-1.596, 2.76, 8.103], [-9.567, -0.004, 8.108], [-6.38, -0.004, 8.108], [-7.975, 2.758, 10.029], [-4.792, 2.762, 10.04], [-11.158, 2.761, 10.04], [-3.19, -0.001, 10.061], [-1.601, 2.76, 10.06], [-6.382, -0.006, 10.071], [-9.568, -0.006, 10.071], [-6.382, 1.864, 10.714], [-9.567, 1.864, 10.714], [-3.194, 1.86, 10.736], [-1.596, 4.621, 10.737], [0.001, 1.84, 10.77], [-4.792, -0.922, 10.771], [-7.975, -0.937, 10.785], [-6.565, 3.565, 12.904], [-9.368, -1.959, 12.907], [-3.765, 3.521, 12.946], [-1.007, 0.758, 12.949], [-0.974, 3.514, 12.983], [-3.795, 0.754, 12.986], [-9.35, 0.784, 13.016], [-6.575, 0.785, 13.018], [-7.963, 2.164, 14.703], [-5.166, 2.141, 14.711], [-10.761, 2.139, 14.71], [-2.376, 2.111, 14.724], [-2.392, 4.87, 14.725], [-10.747, -0.654, 14.733], [-5.178, -0.655, 14.735], [-7.962, -0.65, 14.736], [-9.353, 0.734, 16.516], [-0.982, 3.487, 16.521], [-3.773, 3.485, 16.528], [-6.564, 3.489, 16.528], [-9.355, -2.033, 16.526], [-0.986, 0.724, 16.524], [-3.776, 0.727, 16.522], [-6.565, 0.735, 16.517], [-7.962, -0.645, 18.314], [-10.745, -0.649, 18.317], [-2.376, 2.107, 18.322], [-5.17, 2.106, 18.324], [-7.96, 2.108, 18.32], [-10.745, 2.107, 18.317], [-2.376, 4.869, 18.319], [-5.174, -0.648, 18.318], [-9.351, 0.727, 20.129], [-0.973, 3.49, 20.119], [-3.771, 3.493, 20.114], [-6.571, 3.492, 20.115], [-9.352, -2.033, 20.122], [-0.973, 0.722, 20.118], [-3.771, 0.719, 20.118], [-6.57, 0.723, 20.123], [-7.976, -0.654, 21.935], [-10.739, -0.652, 21.921], [-2.372, 2.109, 21.87], [-5.17, 2.11, 21.87], [-7.964, 2.112, 21.921], [-10.726, 2.109, 21.935], [-2.365, 4.867, 21.92], [-5.176, -0.656, 21.92]]}, "structure_relaxed_in_r2scan": {"lattice_angstrom": [[0.0, 5.523, 0.0], [-11.159, -2.761, 0.0], [-0.582, -0.665, 38.131]], "species": ["Pt", "Pt", "Pt", "Pt", "Pt", "Pt", "Pt", "Pt", "Zn", "Zn", "Zn", "Zn", "Zn", "Zn", "Zn", "N", "N", "N", "N", "N", "N", "N", "Ga", "Ga", "Ga", "Ga", "Ga", "Ga", "Ga", "N", "N", "N", "N", "N", "N", "N", "Ga", "Ga", "Ga", "Ga", "Ga", "Ga", "Ga", "N", "N", "N", "N", "N", "N", "N", "Ga", "Ga", "Ga", "Ga", "Ga", "Ga", "Ga", "N", "N", "N", "N", "N", "N", "N", "Ga", "Ga", "Ga", "Ga", "Ga", "Ga", "Ga", "N", "N", "N", "N", "N", "N", "N", "Ga", "Ga", "Ga", "Ga", "Ga", "Ga", "Ga", "N", "N", "N", "N", "N", "N", "N", "Ga", "Ga", "Ga", "Ga", "Ga", "Ga", "Ga", "N", "N", "N", "N", "N", "N", "N", "Ga", "Ga", "Ga", "Ga", "Ga", "Ga", "Ga", "N", "N", "N", "N", "N", "N", "N", "Ga", "Ga", "Ga", "Ga", "Ga", "Ga", "Ga", "N", "N", "N", "N", "N", "N", "N", "Ga", "Ga", "Ga", "Ga", "Ga", "Ga", "Ga", "Pt", "Pt", "Pt", "Pt", "Pt", "Pt", "Pt", "Pt", "Zn", "Zn", "Zn", "Zn", "Zn", "Zn", "Zn", "Zn", "Pt", "Pt", "Pt", "Pt", "Pt", "Pt", "Pt", "Pt", "Zn", "Zn", "Zn", "Zn", "Zn", "Zn", "Zn", "Zn", "Pt", "Pt", "Pt", "Pt", "Pt", "Pt", "Pt", "Pt", "Zn", "Zn", "Zn", "Zn", "Zn", "Zn", "Zn", "Zn"], "cartesian_positions_angstrom": [[-3.193, 1.419, -14.466], [-3.191, 4.138, -14.461], [-5.984, 1.414, -14.434], [-5.979, -1.372, -14.424], [-0.403, 1.414, -14.433], [-0.403, 4.148, -14.423], [-8.772, -1.355, -14.353], [-8.772, 1.404, -14.354], [-4.635, 2.766, -12.678], [-1.745, 2.769, -12.676], [-7.545, 2.789, -12.618], [-9.993, 0.03, -12.614], [-10.645, 2.794, -12.573], [-6.883, 0.033, -12.569], [-3.184, 0.024, -12.473], [-4.771, 2.761, -10.715], [-1.605, 2.761, -10.714], [-11.109, 2.763, -10.681], [-7.933, 2.76, -10.691], [-9.602, -0.001, -10.689], [-6.425, 0.002, -10.677], [-3.187, 0.006, -10.598], [-4.817, -0.928, -10.073], [-1.557, 4.595, -10.073], [-0.022, 1.837, -10.047], [-6.354, 1.838, -10.047], [-8.009, -0.932, -10.047], [-9.526, 1.829, -10.048], [-3.188, 1.866, -10.033], [-4.793, -0.922, -8.108], [-1.582, 4.601, -8.108], [-6.368, 1.841, -8.092], [-0.008, 1.84, -8.092], [-7.982, -0.924, -8.092], [-9.552, 1.838, -8.092], [-3.188, 1.85, -8.084], [-3.188, -0.003, -7.481], [-6.381, -0.002, -7.464], [-11.154, 2.759, -7.464], [-9.571, -0.002, -7.456], [-7.964, 2.759, -7.456], [-4.782, 2.767, -7.454], [-1.593, 2.767, -7.454], [-9.567, -0.0, -5.504], [-6.378, -0.001, -5.508], [-7.969, 2.761, -5.504], [-3.188, -0.001, -5.518], [-4.782, 2.763, -5.502], [0.002, -0.001, -5.508], [-1.594, 2.763, -5.502], [-0.0, 1.84, -4.87], [-7.971, -0.92, -4.87], [-9.565, 1.841, -4.87], [-4.781, -0.918, -4.872], [-6.376, 1.84, -4.87], [-1.595, 4.604, -4.872], [-3.188, 1.839, -4.873], [0.0, 1.841, -2.917], [-7.971, -0.92, -2.917], [-9.565, 1.841, -2.917], [-4.783, -0.92, -2.917], [-6.377, 1.841, -2.917], [-1.594, 4.602, -2.917], [-3.188, 1.841, -2.917], [-9.565, 0.0, -2.277], [-6.377, 0.0, -2.277], [-7.971, 2.761, -2.277], [-3.188, 0.0, -2.277], [-4.783, 2.761, -2.277], [0.0, 0.0, -2.277], [-1.594, 2.761, -2.277], [-9.565, 0.0, -0.32], [-6.377, 0.0, -0.32], [-7.971, 2.761, -0.32], [-3.188, 0.0, -0.32], [-4.783, 2.761, -0.32], [0.0, 0.0, -0.32], [-1.594, 2.761, -0.32], [0.0, 1.841, 0.32], [-7.971, -0.92, 0.32], [-9.565, 1.841, 0.32], [-4.783, -0.92, 0.32], [-6.377, 1.841, 0.32], [-1.594, 4.602, 0.32], [-3.188, 1.841, 0.32], [0.0, 1.841, 2.277], [-7.971, -0.92, 2.277], [-9.565, 1.841, 2.277], [-4.783, -0.92, 2.277], [-6.377, 1.841, 2.277], [-1.594, 4.602, 2.277], [-3.188, 1.841, 2.277], [-9.565, 0.0, 2.917], [-6.377, 0.0, 2.917], [-7.971, 2.761, 2.917], [-3.188, 0.0, 2.917], [-4.783, 2.761, 2.917], [0.0, 0.0, 2.917], [-1.594, 2.761, 2.917], [-9.566, -0.003, 4.868], [-6.378, -0.004, 4.868], [-7.972, 2.759, 4.871], [-3.189, -0.003, 4.87], [-4.783, 2.759, 4.871], [-0.002, -0.002, 4.871], [-1.595, 2.759, 4.87], [-0.0, 1.84, 5.506], [-7.972, -0.921, 5.505], [-9.567, 1.836, 5.504], [-4.784, -0.922, 5.506], [-6.377, 1.836, 5.504], [-1.596, 4.599, 5.506], [-3.188, 1.837, 5.506], [-9.568, 1.83, 7.455], [-6.377, 1.83, 7.455], [-4.786, -0.923, 7.458], [-3.188, 1.834, 7.459], [-11.16, -0.923, 7.458], [-1.599, 4.595, 7.459], [-7.973, -0.922, 7.456], [-7.973, 2.757, 8.079], [-4.784, 2.757, 8.086], [-0.002, -0.004, 8.086], [-3.192, -0.007, 8.101], [-1.594, 2.755, 8.1], [-9.566, -0.01, 8.106], [-6.38, -0.01, 8.106], [-7.973, 2.746, 10.017], [-4.792, 2.747, 10.03], [-11.154, 2.747, 10.03], [-3.186, -0.018, 10.058], [-1.602, 2.745, 10.057], [-6.379, -0.022, 10.069], [-9.569, -0.022, 10.069], [-6.385, 1.853, 10.708], [-9.56, 1.853, 10.711], [-3.2, 1.845, 10.731], [-1.586, 4.606, 10.734], [-0.002, 1.822, 10.765], [-4.786, -0.941, 10.767], [-7.974, -0.955, 10.783], [-6.558, 3.564, 12.898], [-9.36, -1.96, 12.9], [-3.768, 3.543, 12.947], [-0.998, 0.778, 12.946], [-0.981, 3.532, 12.986], [-3.783, 0.772, 12.988], [-9.352, 0.781, 13.008], [-6.565, 0.781, 13.008], [-7.96, 2.164, 14.706], [-5.172, 2.148, 14.718], [-10.75, 2.146, 14.717], [-2.38, 2.124, 14.737], [-2.382, 4.885, 14.739], [-10.748, -0.646, 14.744], [-5.174, -0.645, 14.748], [-7.96, -0.645, 14.745], [-9.354, 0.747, 16.527], [-0.985, 3.5, 16.535], [-3.775, 3.496, 16.54], [-6.563, 3.497, 16.536], [-9.354, -2.024, 16.533], [-0.988, 0.736, 16.537], [-3.778, 0.74, 16.537], [-6.566, 0.747, 16.53], [-7.963, -0.639, 18.332], [-10.742, -0.641, 18.335], [-2.375, 2.117, 18.343], [-5.17, 2.115, 18.344], [-7.962, 2.115, 18.337], [-10.746, 2.117, 18.334], [-2.38, 4.88, 18.339], [-5.178, -0.64, 18.339], [-9.354, 0.736, 20.145], [-0.974, 3.503, 20.135], [-3.773, 3.503, 20.131], [-6.574, 3.498, 20.132], [-9.355, -2.024, 20.14], [-0.975, 0.737, 20.134], [-3.774, 0.73, 20.137], [-6.574, 0.73, 20.14], [-7.978, -0.647, 21.943], [-10.737, -0.643, 21.929], [-2.37, 2.117, 21.881], [-5.181, 2.118, 21.881], [-7.973, 2.12, 21.929], [-10.728, 2.117, 21.945], [-2.364, 4.875, 21.93], [-5.179, -0.649, 21.929]]}}, {"contact_face": "(001)", "contact_strains_percent": [1.4, -5.3], "area_angstrom2": 70.4, "formula": "Ga72N72Pt36Zn35", "electron_barrier_eV": 1.54, "hole_barrier_eV": 1.61, "interface_energy_J_per_m2": 1.23, "rough_electron_barrier_at_the_opposite_face_eV": 1.65, "k_mesh": [4, 2, 1], "largest_force_eV_per_angstrom": 0.019, "relaxation_settled": true, "thickest_mixed_layer_angstrom": 0.0, "contact_atoms": 71, "contact_atoms_over_3.6_angstrom_from_the_semiconductors": 54, "structure_from_the_learned_potential": {"lattice_angstrom": [[-6.377, 0.0, 0.0], [3.188, -11.045, 0.0], [3.38, -4.51, 38.06]], "species": ["Pt", "Pt", "Pt", "Pt", "Pt", "Pt", "Pt", "Pt", "Pt", "Zn", "Zn", "Zn", "Zn", "Zn", "Zn", "Zn", "Zn", "N", "N", "N", "N", "N", "N", "N", "N", "Ga", "Ga", "Ga", "Ga", "Ga", "Ga", "Ga", "Ga", "N", "N", "N", "N", "N", "N", "N", "N", "Ga", "Ga", "Ga", "Ga", "Ga", "Ga", "Ga", "Ga", "N", "N", "N", "N", "N", "N", "N", "N", "Ga", "Ga", "Ga", "Ga", "Ga", "Ga", "Ga", "Ga", "N", "N", "N", "N", "N", "N", "N", "N", "Ga", "Ga", "Ga", "Ga", "Ga", "Ga", "Ga", "Ga", "N", "N", "N", "N", "N", "N", "N", "N", "Ga", "Ga", "Ga", "Ga", "Ga", "Ga", "Ga", "Ga", "N", "N", "N", "N", "N", "N", "N", "N", "Ga", "Ga", "Ga", "Ga", "Ga", "Ga", "Ga", "Ga", "N", "N", "N", "N", "N", "N", "N", "N", "Ga", "Ga", "Ga", "Ga", "Ga", "Ga", "Ga", "Ga", "N", "N", "N", "N", "N", "N", "N", "N", "Ga", "Ga", "Ga", "Ga", "Ga", "Ga", "Ga", "Ga", "N", "N", "N", "N", "N", "N", "N", "N", "Ga", "Ga", "Ga", "Ga", "Ga", "Ga", "Ga", "Ga", "Pt", "Pt", "Pt", "Pt", "Pt", "Pt", "Pt", "Pt", "Pt", "Zn", "Zn", "Zn", "Zn", "Zn", "Zn", "Zn", "Zn", "Zn", "Pt", "Pt", "Pt", "Pt", "Pt", "Pt", "Pt", "Pt", "Pt", "Zn", "Zn", "Zn", "Zn", "Zn", "Zn", "Zn", "Zn", "Zn", "Pt", "Pt", "Pt", "Pt", "Pt", "Pt", "Pt", "Pt", "Pt", "Zn", "Zn", "Zn", "Zn", "Zn", "Zn", "Zn", "Zn", "Zn"], "cartesian_positions_angstrom": [[-1.098, -6.46, -14.478], [-2.129, -10.12, -14.468], [-3.533, -7.671, -14.463], [0.31, -8.911, -14.461], [1.409, -5.211, -14.424], [-1.449, -0.324, -14.421], [-2.494, -4.007, -14.376], [-3.92, -1.527, -14.368], [-0.02, -2.767, -14.337], [-1.598, -8.285, -12.686], [-3.15, -5.793, -12.658], [-0.071, -10.788, -12.646], [-4.58, -3.205, -12.604], [-1.85, -2.344, -12.6], [-6.13, -0.469, -12.57], [-0.292, -5.091, -12.568], [1.587, -8.307, -12.467], [-3.191, -5.545, -10.706], [-1.588, -8.286, -10.713], [0.012, -11.021, -10.692], [-4.759, -2.798, -10.685], [-1.612, -2.723, -10.681], [-6.338, -0.041, -10.677], [-0.037, -5.482, -10.674], [1.596, -8.284, -10.588], [-3.158, -9.231, -10.066], [1.573, -6.409, -10.06], [-1.602, -6.454, -10.055], [-3.165, -3.705, -10.05], [-4.736, -0.951, -10.051], [-0.01, -3.641, -10.044], [-1.587, -0.893, -10.037], [-0.017, -9.201, -10.025], [-3.179, -9.212, -8.106], [1.587, -6.432, -8.103], [-1.598, -6.448, -8.1], [-4.766, -0.93, -8.097], [-3.179, -3.69, -8.096], [-0.003, -3.67, -8.092], [-1.591, -0.911, -8.088], [-0.006, -9.203, -8.081], [1.6, -8.281, -7.477], [-0.007, -5.517, -7.465], [-6.364, -0.003, -7.464], [-4.775, -2.767, -7.46], [-3.19, -5.527, -7.46], [-1.595, -2.754, -7.457], [-1.597, -8.283, -7.453], [0.004, -11.043, -7.45], [-1.594, -8.283, -5.502], [-3.189, -5.524, -5.507], [-4.78, -2.763, -5.507], [1.598, -8.283, -5.516], [-0.001, -5.522, -5.51], [-1.594, -2.76, -5.505], [0.002, -11.045, -5.5], [0.005, -0.001, -5.509], [-3.188, -9.204, -4.871], [1.593, -6.444, -4.872], [0.001, -3.681, -4.87], [0.004, -9.201, -4.871], [-1.594, -6.441, -4.869], [-3.187, -3.682, -4.869], [-4.78, -0.922, -4.868], [-1.59, -0.919, -4.869], [-3.188, -9.204, -2.917], [1.594, -6.443, -2.917], [0.0, -3.682, -2.917], [0.0, -9.204, -2.917], [-1.594, -6.443, -2.917], [-3.188, -3.682, -2.917], [-4.783, -0.92, -2.917], [-1.594, -0.92, -2.917], [-1.594, -8.284, -2.277], [-3.188, -5.522, -2.277], [-4.783, -2.761, -2.277], [1.594, -8.284, -2.277], [0.0, -5.522, -2.277], [-1.594, -2.761, -2.277], [0.0, -11.045, -2.277], [0.0, 0.0, -2.277], [-1.594, -8.284, -0.32], [-3.188, -5.522, -0.32], [-4.783, -2.761, -0.32], [1.594, -8.284, -0.32], [0.0, -5.522, -0.32], [-1.594, -2.761, -0.32], [0.0, -11.045, -0.32], [0.0, 0.0, -0.32], [-3.188, -9.204, 0.32], [1.594, -6.443, 0.32], [0.0, -3.682, 0.32], [0.0, -9.204, 0.32], [-1.594, -6.443, 0.32], [-3.188, -3.682, 0.32], [-4.783, -0.92, 0.32], [-1.594, -0.92, 0.32], [-3.188, -9.204, 2.277], [1.594, -6.443, 2.277], [0.0, -3.682, 2.277], [0.0, -9.204, 2.277], [-1.594, -6.443, 2.277], [-3.188, -3.682, 2.277], [-4.783, -0.92, 2.277], [-1.594, -0.92, 2.277], [-1.594, -8.284, 2.917], [-3.188, -5.522, 2.917], [-4.783, -2.761, 2.917], [1.594, -8.284, 2.917], [0.0, -5.522, 2.917], [-1.594, -2.761, 2.917], [0.0, -11.045, 2.917], [0.0, 0.0, 2.917], [-1.595, -8.285, 4.872], [-3.19, -5.524, 4.871], [-4.785, -2.762, 4.871], [1.594, -8.284, 4.87], [0.0, -5.523, 4.87], [-1.594, -2.762, 4.871], [-0.001, -11.046, 4.871], [-0.002, -0.0, 4.87], [-3.191, -9.205, 5.509], [1.593, -6.444, 5.51], [-0.001, -3.683, 5.51], [0.001, -9.204, 5.509], [-1.593, -6.442, 5.508], [-3.189, -3.681, 5.507], [-4.785, -0.92, 5.508], [-1.595, -0.92, 5.51], [-4.788, -0.921, 7.461], [-3.19, -3.681, 7.459], [-1.591, -6.442, 7.46], [-3.193, -9.206, 7.463], [0.002, -9.203, 7.462], [1.591, -6.446, 7.464], [-1.596, -0.92, 7.465], [-0.003, -3.684, 7.465], [-1.597, -8.285, 8.088], [-3.19, -5.524, 8.087], [-0.005, -11.045, 8.092], [-4.786, -2.761, 8.095], [-1.597, -2.761, 8.1], [-3.191, -11.044, 8.106], [0.002, -5.523, 8.109], [1.595, -8.284, 8.111], [-3.186, -5.527, 10.032], [-1.6, -8.284, 10.034], [-0.016, -11.041, 10.044], [-4.786, -2.769, 10.047], [-1.604, -2.758, 10.059], [-6.382, -0.005, 10.066], [0.005, -5.524, 10.074], [1.596, -8.288, 10.074], [-1.616, -6.456, 10.712], [-0.028, -9.215, 10.719], [-3.212, -3.697, 10.724], [-1.624, -0.926, 10.732], [-4.8, -0.928, 10.753], [-0.008, -3.687, 10.759], [-3.184, -9.202, 10.781], [1.611, -6.446, 10.785], [-3.107, -7.286, 12.896], [-1.668, -9.752, 12.922], [-4.514, -4.816, 12.919], [-3.409, -1.166, 12.949], [0.468, -2.359, 12.958], [-1.984, -3.63, 12.98], [2.239, -10.963, 12.997], [-0.584, -6.086, 13.016], [0.82, -8.528, 13.024], [-2.53, -5.448, 14.685], [-3.928, -2.978, 14.696], [-1.117, -7.915, 14.698], [0.318, -10.371, 14.712], [-5.337, -0.515, 14.714], [-1.437, -1.766, 14.716], [-3.562, -9.103, 14.72], [-0.016, -4.205, 14.72], [1.401, -6.651, 14.721], [2.291, -10.96, 16.505], [-1.606, -9.734, 16.508], [0.872, -8.507, 16.496], [0.521, -2.365, 16.506], [-3.377, -1.147, 16.509], [-4.439, -4.815, 16.499], [-1.961, -3.6, 16.498], [-3.023, -7.272, 16.499], [-0.546, -6.053, 16.492], [0.344, -10.344, 18.291], [-3.555, -9.111, 18.281], [-1.072, -7.888, 18.281], [-1.428, -1.757, 18.295], [-5.324, -0.526, 18.297], [-0.012, -4.212, 18.286], [-3.908, -2.984, 18.296], [1.402, -6.66, 18.276], [-2.49, -5.438, 18.281], [2.3, -10.941, 20.074], [-1.601, -9.719, 20.08], [0.88, -8.491, 20.077], [0.525, -2.371, 20.085], [-3.375, -1.142, 20.086], [-4.438, -4.835, 20.08], [-1.962, -3.616, 20.074], [-3.019, -7.276, 20.075], [-0.542, -6.06, 20.079], [0.353, -10.323, 21.837], [-3.546, -9.081, 21.878], [-1.063, -7.881, 21.883], [-1.423, -1.757, 21.802], [-5.315, -0.512, 21.866], [-0.014, -4.23, 21.841], [-3.907, -2.999, 21.868], [1.403, -6.668, 21.883], [-2.49, -5.469, 21.881]]}, "structure_relaxed_in_r2scan": {"lattice_angstrom": [[-6.377, 0.0, 0.0], [3.188, -11.045, 0.0], [3.37, -4.514, 38.037]], "species": ["Pt", "Pt", "Pt", "Pt", "Pt", "Pt", "Pt", "Pt", "Pt", "Zn", "Zn", "Zn", "Zn", "Zn", "Zn", "Zn", "Zn", "N", "N", "N", "N", "N", "N", "N", "N", "Ga", "Ga", "Ga", "Ga", "Ga", "Ga", "Ga", "Ga", "N", "N", "N", "N", "N", "N", "N", "N", "Ga", "Ga", "Ga", "Ga", "Ga", "Ga", "Ga", "Ga", "N", "N", "N", "N", "N", "N", "N", "N", "Ga", "Ga", "Ga", "Ga", "Ga", "Ga", "Ga", "Ga", "N", "N", "N", "N", "N", "N", "N", "N", "Ga", "Ga", "Ga", "Ga", "Ga", "Ga", "Ga", "Ga", "N", "N", "N", "N", "N", "N", "N", "N", "Ga", "Ga", "Ga", "Ga", "Ga", "Ga", "Ga", "Ga", "N", "N", "N", "N", "N", "N", "N", "N", "Ga", "Ga", "Ga", "Ga", "Ga", "Ga", "Ga", "Ga", "N", "N", "N", "N", "N", "N", "N", "N", "Ga", "Ga", "Ga", "Ga", "Ga", "Ga", "Ga", "Ga", "N", "N", "N", "N", "N", "N", "N", "N", "Ga", "Ga", "Ga", "Ga", "Ga", "Ga", "Ga", "Ga", "N", "N", "N", "N", "N", "N", "N", "N", "Ga", "Ga", "Ga", "Ga", "Ga", "Ga", "Ga", "Ga", "Pt", "Pt", "Pt", "Pt", "Pt", "Pt", "Pt", "Pt", "Pt", "Zn", "Zn", "Zn", "Zn", "Zn", "Zn", "Zn", "Zn", "Zn", "Pt", "Pt", "Pt", "Pt", "Pt", "Pt", "Pt", "Pt", "Pt", "Zn", "Zn", "Zn", "Zn", "Zn", "Zn", "Zn", "Zn", "Zn", "Pt", "Pt", "Pt", "Pt", "Pt", "Pt", "Pt", "Pt", "Pt", "Zn", "Zn", "Zn", "Zn", "Zn", "Zn", "Zn", "Zn", "Zn"], "cartesian_positions_angstrom": [[-1.095, -6.451, -14.459], [-2.136, -10.13, -14.442], [-3.538, -7.672, -14.45], [0.311, -8.911, -14.457], [1.406, -5.213, -14.403], [-1.45, -0.323, -14.407], [-2.5, -4.002, -14.361], [-3.924, -1.532, -14.347], [-0.023, -2.768, -14.32], [-1.6, -8.285, -12.693], [-3.136, -5.795, -12.663], [-0.086, -10.785, -12.653], [-4.58, -3.218, -12.603], [-1.858, -2.334, -12.601], [-6.138, -0.484, -12.563], [-0.292, -5.084, -12.562], [1.574, -8.299, -12.468], [-3.192, -5.544, -10.714], [-1.592, -8.284, -10.724], [0.005, -11.019, -10.702], [-4.761, -2.799, -10.691], [-1.617, -2.72, -10.689], [-6.342, -0.043, -10.679], [-0.04, -5.479, -10.676], [1.592, -8.283, -10.594], [-3.161, -9.229, -10.074], [1.571, -6.407, -10.066], [-1.605, -6.454, -10.059], [-3.167, -3.705, -10.054], [-4.738, -0.951, -10.056], [-0.014, -3.637, -10.047], [-1.593, -0.89, -10.041], [-0.022, -9.2, -10.029], [-3.181, -9.212, -8.109], [1.585, -6.432, -8.105], [-1.599, -6.449, -8.1], [-4.767, -0.931, -8.098], [-3.18, -3.691, -8.097], [-0.005, -3.669, -8.093], [-1.594, -0.911, -8.089], [-0.008, -9.204, -8.082], [1.598, -8.281, -7.479], [-0.008, -5.517, -7.467], [-6.365, -0.004, -7.465], [-4.776, -2.768, -7.46], [-3.192, -5.527, -7.461], [-1.597, -2.754, -7.457], [-1.599, -8.284, -7.454], [0.002, -11.044, -7.45], [-1.595, -8.282, -5.503], [-3.19, -5.523, -5.507], [-4.781, -2.762, -5.506], [1.597, -8.282, -5.517], [-0.002, -5.52, -5.51], [-1.595, -2.758, -5.504], [0.001, -11.043, -5.5], [0.004, 0.0, -5.509], [-3.189, -9.204, -4.872], [1.592, -6.443, -4.873], [-0.0, -3.681, -4.871], [0.002, -9.2, -4.872], [-1.595, -6.441, -4.87], [-3.188, -3.682, -4.87], [-4.781, -0.921, -4.869], [-1.591, -0.918, -4.87], [-3.188, -9.204, -2.917], [1.594, -6.443, -2.917], [0.0, -3.682, -2.917], [0.0, -9.204, -2.917], [-1.594, -6.443, -2.917], [-3.188, -3.682, -2.917], [-4.783, -0.92, -2.917], [-1.594, -0.92, -2.917], [-1.594, -8.284, -2.277], [-3.188, -5.522, -2.277], [-4.783, -2.761, -2.277], [1.594, -8.284, -2.277], [0.0, -5.522, -2.277], [-1.594, -2.761, -2.277], [0.0, -11.045, -2.277], [0.0, 0.0, -2.277], [-1.594, -8.284, -0.32], [-3.188, -5.522, -0.32], [-4.783, -2.761, -0.32], [1.594, -8.284, -0.32], [0.0, -5.522, -0.32], [-1.594, -2.761, -0.32], [0.0, -11.045, -0.32], [0.0, 0.0, -0.32], [-3.188, -9.204, 0.32], [1.594, -6.443, 0.32], [0.0, -3.682, 0.32], [0.0, -9.204, 0.32], [-1.594, -6.443, 0.32], [-3.188, -3.682, 0.32], [-4.783, -0.92, 0.32], [-1.594, -0.92, 0.32], [-3.188, -9.204, 2.277], [1.594, -6.443, 2.277], [0.0, -3.682, 2.277], [0.0, -9.204, 2.277], [-1.594, -6.443, 2.277], [-3.188, -3.682, 2.277], [-4.783, -0.92, 2.277], [-1.594, -0.92, 2.277], [-1.594, -8.284, 2.917], [-3.188, -5.522, 2.917], [-4.783, -2.761, 2.917], [1.594, -8.284, 2.917], [0.0, -5.522, 2.917], [-1.594, -2.761, 2.917], [0.0, -11.045, 2.917], [0.0, 0.0, 2.917], [-1.592, -8.282, 4.871], [-3.186, -5.52, 4.871], [-4.781, -2.759, 4.87], [1.598, -8.28, 4.869], [0.004, -5.519, 4.869], [-1.591, -2.758, 4.87], [0.003, -11.042, 4.871], [0.002, 0.003, 4.87], [-3.187, -9.202, 5.506], [1.596, -6.441, 5.507], [0.002, -3.68, 5.508], [0.005, -9.2, 5.506], [-1.588, -6.439, 5.505], [-3.185, -3.678, 5.504], [-4.781, -0.917, 5.506], [-1.59, -0.917, 5.508], [-4.78, -0.916, 7.458], [-3.181, -3.676, 7.456], [-1.582, -6.436, 7.456], [-3.185, -9.201, 7.459], [0.012, -9.198, 7.459], [1.599, -6.441, 7.46], [-1.586, -0.916, 7.463], [0.006, -3.679, 7.463], [-1.589, -8.28, 8.084], [-3.181, -5.52, 8.085], [0.004, -11.04, 8.09], [-4.776, -2.757, 8.094], [-1.587, -2.757, 8.1], [-3.18, -11.038, 8.107], [0.012, -5.518, 8.109], [1.605, -8.278, 8.11], [-3.166, -5.517, 10.027], [-1.581, -8.27, 10.027], [0.005, -11.026, 10.039], [-4.759, -2.758, 10.043], [-1.582, -2.742, 10.059], [-6.355, 0.006, 10.067], [0.025, -5.508, 10.073], [1.619, -8.274, 10.074], [-1.599, -6.447, 10.713], [-0.012, -9.198, 10.715], [-3.188, -3.692, 10.726], [-1.604, -0.906, 10.73], [-4.77, -0.922, 10.755], [0.016, -3.667, 10.756], [-3.158, -9.19, 10.783], [1.632, -6.43, 10.783], [-3.114, -7.31, 12.899], [-1.686, -9.762, 12.927], [-4.52, -4.847, 12.925], [-3.437, -1.17, 12.959], [0.453, -2.389, 12.969], [-2.01, -3.625, 12.992], [2.229, -10.981, 13.006], [-0.6, -6.079, 13.018], [0.81, -8.534, 13.024], [-2.542, -5.462, 14.686], [-3.942, -2.995, 14.701], [-1.129, -7.92, 14.697], [0.3, -10.372, 14.715], [-5.351, -0.534, 14.721], [-1.457, -1.769, 14.728], [-3.577, -9.117, 14.731], [-0.032, -4.213, 14.734], [1.385, -6.663, 14.734], [2.27, -10.969, 16.512], [-1.623, -9.743, 16.507], [0.848, -8.517, 16.504], [0.501, -2.373, 16.511], [-3.395, -1.153, 16.507], [-4.458, -4.821, 16.506], [-1.984, -3.607, 16.502], [-3.041, -7.28, 16.504], [-0.571, -6.061, 16.499], [0.332, -10.357, 18.302], [-3.568, -9.12, 18.293], [-1.085, -7.899, 18.292], [-1.439, -1.769, 18.306], [-5.338, -0.533, 18.307], [-0.024, -4.221, 18.299], [-3.924, -2.984, 18.305], [1.39, -6.67, 18.29], [-2.505, -5.443, 18.292], [2.29, -10.952, 20.084], [-1.614, -9.724, 20.089], [0.871, -8.507, 20.083], [0.513, -2.375, 20.095], [-3.385, -1.149, 20.093], [-4.449, -4.838, 20.089], [-1.972, -3.621, 20.082], [-3.032, -7.279, 20.086], [-0.553, -6.068, 20.084], [0.336, -10.328, 21.837], [-3.56, -9.088, 21.875], [-1.074, -7.886, 21.881], [-1.437, -1.765, 21.809], [-5.326, -0.516, 21.866], [-0.023, -4.241, 21.84], [-3.914, -3.005, 21.867], [1.39, -6.678, 21.878], [-2.496, -5.475, 21.88]]}}], "notes_on_the_results": {"notes": ["the search could add or remove atoms at the chemical potentials given, as if from a reservoir, and the interface energy includes what that gained; had the two crystals been their only source, with pure elements left over, the same cells would give 1.30 J/m², or less if those elements reacted in turn"]}, "run_times": ["structure search with the learned potential PET-MAD, 6 runs (81 to 215 atoms): 307 to 1,091 s each on 16 vCPUs (AMD EPYC).", "r²SCAN relaxation in our DFT code, 2 runs (189 to 215 atoms): 230 to 291 s each on 16 vCPUs (AMD EPYC).", "r²SCAN single point in our DFT code (189 atoms): 872 s on 16 vCPUs (AMD EPYC).", "r²SCAN single point in our DFT code (215 atoms): 218 s on 16 vCPUs (AMD EPYC)."]}